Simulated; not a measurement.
{"formula": "K3Tb3PaS8", "space_group": "R-3m", "property": "refractive index and optical absorption", "method": {"name": "r²SCAN+rVV10 by independent particles, moved to HSE06's gap, without excitons, local fields, phonons or spin–orbit coupling", "program": "our DFT code", "known_error": "We have no test on magnets or with 4f electrons held in the core, and in our tests on 54 other crystals with direct gaps over 1.2 eV, it missed the refractive index measured below the gap by 3% on average."}, "notes": ["Spin–orbit coupling, which is left out, splits a partly filled f shell, and may change the gap and this spectrum markedly.", "The onsets share the error of HSE06's gap. We have no test on such magnets, and in our tests on four magnetic dioxides of actinides HSE06 missed the measured gap by 0.3 eV on average.", "The remaining notes are on the crystal's structure and ground state.", "Few compounds of Pa have been made, so a missing competing phase is likelier than usual.", "Tb is calculated as trivalent, with its 4f electrons held in the core, so their moment and levels are left out. Its PAW file is pslibrary's, regenerated with an added f projector that was set by agreement with VASP.", "A partly filled 5f shell has several states in r²SCAN, and a calculation can end in one that is up to 0.1 eV per atom above the lowest, with another gap and another ranking of the magnetic orders.", "r²SCAN puts the filled 5f levels of protactinium too high and the empty ones too low, so the real gap may be much wider than r²SCAN's.", "The ground state's values with spin–orbit coupling are our DFT code's without it, plus the changes that VASP finds in r²SCAN, since our DFT code can't add it with our PAW files that hold 4f electrons in the core.", "r²SCAN+rVV10 can choose the wrong magnetic order, or give one to a crystal that really has none."], "caution": "Some of these results are doubtful; see the notes after them.", "structure": {"cell": {"a": 8.063, "c": 22.035}, "sites": [["K", "9d", 0.5, 0, 0.5], ["Tb", "9e", 0.5, 0, 0], ["Pa", "3a", 0, 0, 0], ["S", "6c", 0, 0, 0.2656], ["S", "18h", 0.1654, 0.8346, 0.0669]], "relaxed_in": "r²SCAN+rVV10", "starting_structure": "a calculated one from the Alexandria database"}, "values": {"refractive_index_at_long_wavelengths": 2.11, "electronic_permittivity": 4.44, "refractive_index_at_589_nm": 2.22, "refractive_index_at_589_nm_by_polarisation": {"across c": 2.31, "along c": 2.03}, "birefringence_at_long_wavelengths": 0.148, "birefringence_at_589_nm": 0.274, "abbe_number": null, "onset_of_direct_absorption_at_1_per_μm_eV": 1.96, "onset_above_band_gap_eV": 0.2, "onset_of_direct_absorption_at_10_per_μm_eV": 4.62, "direct_absorption_at_589_nm_per_μm": 3.9, "efficiency_of_an_ideal_solar_cell_0.5_μm_thick_by_direct_absorption_percent": 16.9}, "ground_state": {"method": "r²SCAN+rVV10", "program": "our DFT code", "energy_above_hull_meV_per_atom": 21, "magnetic_order_without_4f_moments": "ferromagnetic", "kind_of_order_is_decided_in_this_method": false}, "notes_on_the_results": {"notes": ["Every transition is moved up by 1.29 eV, which makes the least direct gap 1.77 eV, as in HSE06. That is also its band gap.", "The transition across r²SCAN+rVV10's least direct gap, at Γ, is weak: its Kane energy 2|p|²/m is 0.01 eV, as a mean over polarisations (0.00 across c and 0.03 along c). The first transition at that point whose mean Kane energy is 1 eV or more lies 2.60 eV higher.", "Some polarisation reaches 1 per μm at 1.96 eV, and at 2.05 eV all of them do, a spread of 0.09 eV. By axis, it is first reached at 1.96 eV across c and 2.05 eV along c.", "Up to 9 eV, the mean ε₂, smoothed by 0.1 eV, has peaks of 0.46 at 2.1 eV, 0.27 at 3.2 eV, 6.3 at 5.2 eV and 7.2 at 8.2 eV.", "Light of 589 nm lies above the direct gap, so the index there is the real part of a complex one, which we haven't tested and which can change fast with the wavelength. The mean index doesn't rise from 656 nm to 486, where it is 2.23 and 2.19, so it has no Abbe number.", "Sunlight (AM1.5G) offers 20.6 mA/cm² above the band gap of 1.77 eV, of which a film 500 nm thick on a mirror, with no reflection at its front, absorbs 12.6. With only the radiative loss of a perfect absorber with that gap, a film's efficiency would be 16.9%. That is as uncertain as the absorption near the edge.", "The shift exceeds the gap that it corrects, so the strength of the absorption near the edge is uncertain. Where that absorption is strong, the index is uncertain too, even at long wavelengths. In a magnet one shift for all transitions is crude, and those within an ion's own shell, which colour many such crystals, are missing. With Pa, spin–orbit coupling could lower the edge by anything from almost nothing to about 1.2 eV, and no value from this spectrum is corrected for that. If p, d or f levels of Pa form a band edge, spin–orbit coupling mixes them, which can brighten a weak or forbidden transition, though not one that parity forbids, and can shrink the spread between polarisations. The 4f electrons of Tb are held in the core, so every transition from or to them is missing, and the real crystal can absorb light below these onsets. r²SCAN+rVV10 misplaces the f levels of Pa, so the transitions from or to them are unreliable.", "The remaining notes are on the crystal's structure and ground state.", "The ground state's moments on protactinium are the spins alone, without the orbital moments that spin–orbit coupling brings. The real moments on protactinium, and their order, may be quite different, or they may vanish.", "The magnetic order is undecided, since the lowest states are too close to rank with confidence. The spins lie 8.1 Å or more apart and hardly couple, so they would be paramagnetic at all but the lowest temperatures.", "The gap depends on the order: in r²SCAN+rVV10 and on the same k-points, another state, with opposed spins and no net moment, has a gap that is 0.06 eV wider.", "The ground state's band edges weren't searched for again with spin–orbit coupling, so its gap with that may be too wide."]}, "run_times": {"this_property": ["Our DFT code, HSE06 single point with band energies, 2 runs (15 atoms, 16 k-points, bands at 3 k-points, spin-polarised): 92 s to 2.2 min each on 16 vCPUs.", "Our DFT code, PBEsol+U single point, 6 runs (15 atoms, 2×2×2 k-mesh, spin-polarised): 16 s to 2.8 min each on 4 vCPUs (Intel Xeon), summing to 9.7 min.", "Our DFT code, PBEsol+U search for the lowest filling of the orbitals (15 atoms, 2×2×2 k-mesh, spin-polarised, light settings): 32 s on 4 vCPUs (Intel Xeon).", "Our DFT code, r²SCAN+rVV10 single point with independent-particle optics, 2 runs (15 atoms, 128 k-points, spin-polarised): 23 s (1 k-point for the optics, 47 empty bands) and 8.8 min (101 empty bands, k·p interpolation between the k-points) on 16 vCPUs.", "Together these used 4.1 vCPU-hours."]}}